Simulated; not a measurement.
{"formula": "GdScO3", "space_group": "Pnma", "property": "the band gap in the modified Becke–Johnson potential, a semilocal stand-in for a hybrid", "method": {"name": "the mBJ potential, starting from the crystal as relaxed in r²SCAN", "program": "VASP 6.6.1", "run_in": "mBJ", "in_general": "Tran and Blaha's potential (2009) is made for gaps. It is self-consistent on the ground state's structure and magnetic order, without spin–orbit coupling. In our tests against measured gaps, it erred by 0.2 eV without bias for 29 common s–p semiconductors, where r²SCAN was 0.55 too low. mBJ averaged 0.7 too low for wide-gap insulators, 0.4 for empty d shells and 1.3 for copper(I). Open d shells can be far off. VASP gives the potential and its levels, and our own scripts find the band edges.", "caveats": ["In an insulator, potentials of this kind put the f levels of Gd too near the Fermi level. So a real gap that involves them usually comes out too small, and is often missing where the shell holds electrons. With a partly filled shell mBJ's gap can also depend on the program. In our four tests, VASP and an all-electron code differed by 0.2 eV with Gd, and by 0.6 to 1.2 with Eu or Np, in both directions.", "The authors of mBJ fitted its two parameters to the measured band gaps of 23 solids, and this crystal may have been among them."]}, "notes": ["In an insulator, potentials of this kind put the f levels of Gd too near the Fermi level. So a real gap that involves them usually comes out too small, and is often missing where the shell holds electrons. With a partly filled shell mBJ's gap can also depend on the program. In our four tests, VASP and an all-electron code differed by 0.2 eV with Gd, and by 0.6 to 1.2 with Eu or Np, in both directions."], "structure": {"cell": {"a": 5.75, "b": 7.944, "c": 5.479}, "sites": [["Gd", "4c", 0.0609, 0.25, 0.4819], ["Sc", "4a", 0, 0, 0], ["O", "4c", 0.4498, 0.25, 0.6221], ["O", "8d", 0.1953, 0.5638, 0.6929]], "relaxed_in": "r²SCAN", "starting_structure": "a measured one from the Crystallography Open Database"}, "values": {"band_gap_in_mBJ_in_eV": 4.0, "excess_of_the_least_direct_gap_over_the_band_gap_in_mBJ_in_eV": 0.01}, "notes_on_the_results": {"notes": ["Band gap in mBJ, by VASP, on the structure and in the magnetic order that r²SCAN gave: 4.00 eV, indirect, from Γ to the zone-boundary point k = (0.5, 0.5, 0.5). The least direct gap is 4.02 eV, at Γ. Here k is in the reciprocal axes of the conventional cell.", "The potential's strength c, which follows from the cell's mean of |∇ρ|/ρ, is 1.41. Becke and Johnson's own potential has c = 1.", "Band gap in r²SCAN itself, by our DFT code in the ground state: 4.62 eV, direct, at Γ.", "Moments within atomic spheres in mBJ: Gd 6.82 μB (r²SCAN has 6.85)."]}, "run_times": {"this_calculation": ["VASP, mBJ ground state and band-edge search, including its r²SCAN start, with its SCF unconverged (20 atoms, 36 k-points, spin-polarised): 26 min on 16 vCPUs (Intel Xeon).", "VASP, mBJ ground state and band-edge search, including its r²SCAN start (20 atoms, 36 k-points, spin-polarised): 20 min on 16 vCPUs (Intel Xeon).", "Together these used 12 vCPU-hours."]}}